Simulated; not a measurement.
{"formula": "La4MgIn2", "space_group": "R-3m", "property": "magnetic ordering temperature, exchange couplings and magnons", "method": {"name": "r²SCAN linear response, with a classical Monte Carlo", "program": "The DFT code and UppASD 6.0.2"}, "notes": ["The spins are turned slightly, with all the electrons free to relax, and the energy is mapped on E = −Σ J e·e over pairs of unit vectors, so a positive J favours parallel spins.", "The model leaves out anisotropy, which can hold a collinear order against a small gain.", "The Curie–Weiss temperature is much rougher than an ordering temperature, and can have the wrong sign where couplings compete.", "A coupling's neighbours are the number of such pairs that an atom of its first site has, on average.", "An element's sites are numbered as they come in the structure."], "caution": "Some of these results are doubtful; see the notes after them.", "values": {"neel_temperature_K": 53, "mean_field_temperature_K": 170, "curie_weiss_temperature_K": 165, "model_keeps_the_order": false, "magnon_bandwidth_meV": null, "mean_spins_with_what_they_induce_μB": {"La1": 0.82}, "chief_couplings": [{"pair": "La1–La1", "distance_Å": 3.69, "neighbours": 3, "spins": "parallel", "J_meV": 19.0}, {"pair": "La1–La1", "distance_Å": 5.53, "neighbours": 6, "spins": "parallel", "J_meV": -1.2}, {"pair": "La1–La1", "distance_Å": 6.65, "neighbours": 3, "spins": "parallel", "J_meV": -4.3}, {"pair": "La1–La1", "distance_Å": 7.0, "neighbours": 1, "spins": "opposed", "J_meV": 1.0}, {"pair": "La1–La1", "distance_Å": 8.92, "neighbours": 6, "spins": "opposed", "J_meV": 1.2}, {"pair": "La1–La1", "distance_Å": 9.59, "neighbours": 6, "spins": "parallel", "J_meV": 0.8}]}, "structure": {"cell": {"a": 5.534, "c": 26.524}, "sites": [["La", "6c", 0, 0, 0.132], ["La", "6c", 0, 0, 0.3854], ["Mg", "3a", 0, 0, 0], ["In", "6c", 0, 0, 0.2574]], "relaxed_in": "r²SCAN", "starting_structure": "a calculated one from the Alexandria database"}, "ground_state": {"method": "r²SCAN", "program": "dft", "energy_above_hull_meV_per_atom": 72, "magnetic_order": "antiferromagnetic", "kind_of_order_is_decided_in_this_method": false}, "notes_on_the_results": {"notes": ["No d or f shell in it has a moment of over 0.25 μB, so the model takes the atoms with the largest moments for its spins. Such moments needn't act as rigid spins, so its temperatures may be far off.", "In this calculation it is a metal. The moment on La2 (0.17 μB) counts as induced, and not as a spin. Induced moments are by Hirshfeld's partitioning.", "All of one atom's couplings add up to: La1 +43.6 meV. In such a sum each counts as positive where it favours this order. The model fades them out between 12 and 24 Å, and each sum is of the faded ones, though the chief couplings are given whole. In the model, parallel spins lie 0.48 meV per spin above this order, with the structure held.", "Cooled in UppASD, the model ends in a spiral or canted state, 0.16 meV per spin below this order. That gain is 0.7% of the cooled state's energy. In that state the La1–La1 pairs at 8.92 Å that are opposed in this order have a mean cosine of −0.21, and the La1–La1 pairs at 12.23 Å that are opposed in this order have a mean cosine of −0.38.", "In a classical Monte Carlo (UppASD) the cooled state orders at 53 K, against 170 K in mean field. That state isn't the collinear order that was calculated, but is nearly level with it and has no net moment either, so its temperatures are taken for the crystal's. Moments this small change their size as they turn, which the model leaves out, so the temperatures may be wrong by a factor of two or more. Couplings that oppose this order cancel 46% of those that favour it. The Monte Carlo's figure is sensitive to errors in that share.", "The response is on a k-mesh of 196 points, with a smearing of 0.1 eV.", "A metal's distant couplings converge slowly. In our test on 142 metals of up to 16 atoms, by the force theorem, a k-mesh 1.5 times as fine, with the couplings faded out by 36 Å, changed the mean-field temperature by a median 1%. It changed those stiffnesses and magnon speeds that we would give as values by a median 3%, and one in ten by over 14%, and it reversed the order's stability against small turns in 9 of the metals.", "The remaining notes are on the crystal's structure and ground state.", "The magnetic order is undecided, since the lowest states are too close to rank with confidence. DFT often gives a metal weak moments that the real one lacks, so this one's may not be real."]}, "run_times": {"this_property": ["r²SCAN single point (14 atoms, 49 k-points, spin-polarised, light settings): 24 s on 4 vCPUs (Intel Xeon).", "r²SCAN single point with exchange couplings (14 atoms, 196 k-points, spin-polarised): 5.6 min on 60 vCPUs (Intel Xeon).", "UppASD, classical Heisenberg Monte Carlo temperature scan with the model's ground state (4 spins and 946 couplings per cell, supercells of some thousands of spins): 16 min on 2 vCPUs (Intel Xeon).", "Together these used 6.2 vCPU-hours."]}}